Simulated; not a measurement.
{"formula": "Mn2Fe4GeSi", "space_group": "P-4m2", "property": "relaxed structure and formation energy", "method": {"name": "r²SCAN", "program": "dft", "known_error": "On magnetic metals in our tests, it missed measured formation enthalpies by 0.08 eV per atom and volumes by 2% on average. Its competing phases and elements may have used any of our builds. Put on one zero, their energies agreed within 0.13 meV per atom in nine of ten, but about one magnetic run in fifty ended in another state."}, "notes": ["A learned potential took the relaxation's first steps, and DFT finished it. No distortion of lower symmetry was looked for, except any that an order of spins or orbitals brings, so the crystal may be unstable against one.", "The hull is built from a list of measured and predicted phases of these elements, in the same method. Most of those were relaxed by a learned potential and then loosely by DFT, which in a few left the potential's cell as it was.", "In our tests the cohesive energies of 22 transition metals missed by 0.4 eV per atom on average, and a compound carries its elements' errors in proportion.", "The states at the Fermi level are averaged over about 0.1 eV.", "A label such as Fe1 counts that element's sites, in the structure's order.", "r²SCAN puts the magnetic metals Cr, Fe and Co too low in energy beside many of their compounds, so one that has been made can seem unstable, most of all where that element is among its competing phases. In our tests, the formation energies of CoSb, Co₂P, Zr₂Co, HfCo₂, FeGe, FeSi and Cr₃Si lay about 0.1 to 0.2 eV per atom above measured ones, but those of Pt's alloys with Cr or Fe (CrPt₃, FePt, FePt₃ and Fe₃Pt) lay about as far below.", "r²SCAN can give a metal moments that are too large, or that the real one lacks, and can choose the wrong order."], "caution": "Some of these results are doubtful; see the notes after them.", "values": {"formation_energy_eV_per_atom": -0.122, "energy_above_hull_meV_per_atom": 73, "cohesive_energy_eV_per_atom": 4.33, "band_gap_eV": 0.0, "states_at_fermi_level_per_eV_per_atom": 0.59, "unenhanced_sommerfeld_coefficient_mJ_per_K2_per_mol_of_atoms": 1.39, "density_g_per_cm3": 7.51, "volume_Å3_per_atom": 11.99, "magnetic_order": "ferromagnetic", "kind_of_order_is_decided_in_this_method": true, "net_moment_μB_per_formula_unit": 15.3, "dimensions_of_bonding": 3, "is_polar": false, "nearest_neighbours_Å": {"Fe–Fe": 2.49, "Fe–Si": 2.49, "Mn–Fe": 2.5, "Mn–Ge": 2.55}, "neighbours": {"Mn": "8 Fe (2 at 2.50, 2 at 2.55 and 4 at 2.67 Å), 2 Si at 2.50 Å and 2 Ge at 2.55 Å [cuboctahedron]", "Fe1": "4 Mn at 2.55 Å, 4 Fe at 2.56 Å and 4 Ge at 2.67 Å [cuboctahedron]", "Fe2": "4 Fe at 2.49 Å, 4 Mn at 2.50 Å and 4 Si at 2.67 Å [cuboctahedron]", "Fe3": "4 Fe (2 at 2.49 and 2 at 2.56 Å), 2 Si at 2.49 Å, 2 Ge at 2.56 Å and 4 Mn at 2.67 Å [cuboctahedron]", "Ge": "4 Mn at 2.55 Å and 8 Fe (4 at 2.56 and 4 at 2.67 Å) [cuboctahedron]", "Si": "8 Fe (4 at 2.49 and 4 at 2.67 Å) and 4 Mn at 2.50 Å [cuboctahedron]"}, "shortest_distances_of_other_pairs_Å": {"Mn–Mn": 3.78, "Ge–Ge": 3.78, "Si–Si": 3.78}, "lowest_mixture_of_other_formulas": [{"formula": "MnFeSi", "space_group": "Pnma", "share_of_atoms": 0.375, "formation_energy_eV_per_atom": -0.352, "structure_is_by_analogy": true}, {"formula": "Fe9Ge", "space_group": "C2/m", "share_of_atoms": 0.341, "formation_energy_eV_per_atom": -0.05, "structure_is_by_analogy": true}, {"formula": "MnFeGe", "space_group": "Pnma", "share_of_atoms": 0.204, "formation_energy_eV_per_atom": -0.157, "structure_is_by_analogy": true}, {"formula": "Mn5Ge2", "space_group": "Ibam", "share_of_atoms": 0.08, "formation_energy_eV_per_atom": -0.169, "structure_is_from": "the Materials Project"}], "energy_above_that_mixture_meV_per_atom": 73}, "structure": {"cell": {"a": 3.779, "c": 6.72}, "sites": [["Mn", "2g", 0, 0.5, 0.2554], ["Fe", "1a", 0, 0, 0], ["Fe", "1c", 0.5, 0.5, 0.5], ["Fe", "2g", 0, 0.5, 0.7423], ["Ge", "1b", 0.5, 0.5, 0], ["Si", "1d", 0, 0, 0.5]], "relaxed_in": "r²SCAN", "before_relaxation": {"source": "a calculated one from the Open Quantum Materials Database", "space_group": "P-4m2", "cell": {"a": 3.988, "c": 5.649}, "sites": [["Mn", "2g", 0, 0.5, 0.2561], ["Fe", "1a", 0, 0, 0], ["Fe", "1c", 0.5, 0.5, 0.5], ["Fe", "2g", 0, 0.5, 0.744], ["Ge", "1b", 0.5, 0.5, 0], ["Si", "1d", 0, 0, 0.5]]}}, "notes_on_the_results": {"notes": ["The crystal's relaxation moved far from the starting structure.", "The formation energy is relative to antiferromagnetic δ-Mn (lower in r²SCAN than its usual form), ferromagnetic bcc Fe, diamond Ge and diamond Si.", "Another structure of this formula, one from the Materials Project in space group C2/m, lies 55 meV per atom above the crystal."]}, "run_times": {"relaxation_and_ground_state": ["The learned potential PET-OMat, first guess at the structure, which DFT may not use (8 atoms): 6 s on 4 vCPUs (AMD EPYC).", "r²SCAN single point, 21 runs (8 atoms): from 11 s (384 k-points, light settings) to 76 s (968 k-points, spin-polarised) on 4 vCPUs (Intel Xeon), summing to 11 min.", "r²SCAN single point, 10 runs (16 atoms, spin-polarised): from 15 s (196 k-points, light settings) to 58 s (448 k-points) on 16 vCPUs, summing to 4.5 min.", "r²SCAN relaxation, 8 runs (spin-polarised): from 15 s (8 atoms, 384 k-points, 6 steps) to 3.4 min (16 atoms, 210 k-points, 13 steps) on 16 vCPUs, summing to 8.2 min.", "r²SCAN single point (8 atoms, 384 k-points, spin-polarised, light settings): 57 s on 4 vCPUs (Intel Xeon).", "r²SCAN single point with band energies (8 atoms, 968 k-points, bands at 209 k-points, spin-polarised): 34 s on 16 vCPUs (Intel Xeon).", "Together these used 4.3 vCPU-hours."]}}